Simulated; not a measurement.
{"material": "Cd₀.₈₇₅Mg₀.₁₂₅Se/InAs on InAs(110)", "family": "junctions between semiconductors of different families", "design": {"substrate": "InAs", "face": "110", "first": "Cd0.875Mg0.125Se", "second": "InAs"}, "junction": "Cd₀.₈₇₅Mg₀.₁₂₅Se/InAs on InAs(110)", "substrate": "InAs", "face": "110", "method": "VASP. Each layer is strained to the substrate's lattice and relaxed in r²SCAN+rVV10. Its band edges are HSE06's, plus the shift that spin–orbit coupling gives the valence edge in r²SCAN. A superlattice of the two, relaxed in r²SCAN, lines them up. An alloy's conduction edge is the centre of its lowest unfolded valley. Its valence edge comes from the centre of its cell's three top levels, split again by the standard three-band formula, with its parents' calculated splitting under this strain and the cell's own strength of spin–orbit coupling.", "check_against_measurements": {"summary": "Against 14 measured junctions between families, the barrier for holes missed by 0.38 eV on average and by up to 0.75. Ten have germanium or its tin alloy as one side, six of them from one laboratory, and all ten steps came out too large in size. Only two join a III–V to a II–VI, and both came out about 0.2 eV too small. The other two, with silicon and copper chloride, came out 0.6 eV too small, and silicon-rich layers were left out of these rules after that was seen. Ten were measured on (001), where the offset depends on the interface's make-up, and all were calculated on (110). Barriers for electrons missed by 0.34 on average, their changes were no better than predicting none, and the gaps weren't scored.", "properties": {"barrier for holes": {"bar": "missed, with values 0.38 eV off on average against a bar of 0.34, though its error in a change is 0.17 where predicting no change has 0.49", "least_change_taken_as_resolved": "0.65 eV"}}, "failed": {"barrier for electrons": "an error in a change of 0.34 eV, against a bar of 0.17 and 0.33 for predicting no change"}}, "limits": "The atoms are at rest and the interfaces abrupt. Each layer is taken as coherent and uniform, whether or not it could be grown so. This method's gaps are mostly too small, by up to about 0.3 eV in cubic III–V compounds, 0.5 in cubic II–VI ones and 0.9 in ZnO, so it can close a narrow gap that is really open. Real interfaces between families mix and dope each other, which is left out. Against the centre of the top levels in cells of 256 atoms, in r²SCAN without spin–orbit coupling, an alloy's valence edge was mostly within 0.04 eV, but up to 0.12 too low in alloys of very unlike anions, whose highest, partly localised level lay up to 0.18 above it. The small cell also mixes the valleys, so the conduction edge can lie 0.3 eV above the cell's lowest level, and is then uncertain by about 0.1.", "definition": "A barrier is the step in energy that a carrier meets in passing from the first layer into the second, as the mean of the superlattice's two interfaces. For electrons it is the second layer's conduction edge less the first's, and for holes the first layer's valence edge less the second's.", "barriers_eV": {"HSE06": {"electrons": -0.428, "holes": -0.894}, "HSE06 with spin–orbit coupling": {"electrons": -0.428, "holes": -0.888}}, "alignment_as_calculated": "of type I, with both carriers in the second layer, though its smaller barrier is near enough to zero for the method's error to change the type", "first_layer": {"material": "Cd0.875Mg0.125Se", "cell": "one special quasirandom structure of 32 atoms", "unstrained_a_by_Vegards_law_A": 6.093, "mean_strain_in_plane_percent": -0.11, "strain_along_growth_axis_percent": 0.09, "mean_tensile_stress_in_plane_GPa": -0.1, "mean_bond_lengths_A": {"Cd–Se": 2.647, "Mg–Se": 2.574}, "band_gap_eV": {"HSE06": 1.729, "HSE06 with spin–orbit coupling": 1.615}, "HSE06_valleys_above_conduction_edge_eV": {"Γ": [0.0], "L": [1.79, 1.79, 1.77, 1.78], "X": [2.28, 2.27, 2.26], "Δ": [2.39, 2.39, 2.37]}, "splitting_of_top_two_valence_bands_from_its_parents_under_this_strain_eV": 0.007, "small_cells_own_highest_level_above_the_valence_edge_eV": 0.002, "structure_before_relaxing": {"cell_A": [[8.607, 0.0, 0.0], [0.0, 12.172, 0.0], [0.0, 0.0, 8.623]], "symbols": ["Cd", "Se", "Cd", "Se", "Cd", "Se", "Cd", "Se", "Cd", "Se", "Cd", "Se", "Cd", "Se", "Cd", "Se", "Cd", "Se", "Cd", "Se", "Mg", "Se", "Cd", "Se", "Cd", "Se", "Cd", "Se", "Cd", "Se", "Mg", "Se"], "positions_A": [[0.0, 0.0, 1.078], [0.0, 1.522, 3.234], [2.152, 3.043, 3.234], [2.152, 4.564, 1.078], [0.0, 0.0, 5.389], [0.0, 1.522, 7.545], [2.152, 3.043, 7.545], [2.152, 4.564, 5.389], [0.0, 6.086, 1.078], [0.0, 7.608, 3.234], [2.152, 9.129, 3.234], [2.152, 10.65, 1.078], [0.0, 6.086, 5.389], [0.0, 7.608, 7.545], [2.152, 9.129, 7.545], [2.152, 10.65, 5.389], [4.303, 0.0, 1.078], [4.303, 1.522, 3.234], [6.455, 3.043, 3.234], [6.455, 4.564, 1.078], [4.303, 0.0, 5.389], [4.303, 1.522, 7.545], [6.455, 3.043, 7.545], [6.455, 4.564, 5.389], [4.303, 6.086, 1.078], [4.303, 7.608, 3.234], [6.455, 9.129, 3.234], [6.455, 10.65, 1.078], [4.303, 6.086, 5.389], [4.303, 7.608, 7.545], [6.455, 9.129, 7.545], [6.455, 10.65, 5.389]]}, "structure_after_relaxing": {"cell_A": [[8.607, 0.0, 0.0], [0.0, 12.172, 0.0], [0.0, 0.0, 8.625]], "symbols": ["Cd", "Se", "Cd", "Se", "Cd", "Se", "Cd", "Se", "Cd", "Se", "Cd", "Se", "Cd", "Se", "Cd", "Se", "Cd", "Se", "Cd", "Se", "Mg", "Se", "Cd", "Se", "Cd", "Se", "Cd", "Se", "Cd", "Se", "Mg", "Se"], "positions_A": [[-0.012, -0.016, 1.073], [-0.002, 1.505, 3.234], [2.164, 3.029, 3.236], [2.154, 4.566, 1.075], [-0.018, -0.029, 5.393], [0.001, 1.514, 7.544], [2.163, 3.032, 7.544], [2.154, 4.571, 5.392], [-0.004, 6.105, 1.064], [-0.003, 7.621, 3.238], [2.157, 9.145, 3.248], [2.156, 10.647, 1.075], [-0.002, 6.102, 5.402], [-0.05, 7.663, 7.542], [2.158, 9.129, 7.532], [2.199, 10.693, 5.393], [4.318, -0.002, 1.079], [4.305, 1.463, 3.288], [6.443, 3.027, 3.236], [6.454, 4.554, 1.077], [4.306, -0.006, 5.404], [4.303, 1.475, 7.503], [6.444, 3.03, 7.543], [6.457, 4.561, 5.389], [4.309, 6.101, 1.062], [4.306, 7.609, 3.234], [6.45, 9.16, 3.25], [6.454, 10.604, 1.028], [4.31, 6.1, 5.402], [4.359, 7.654, 7.544], [6.454, 9.148, 7.533], [6.394, 10.654, 5.444]]}}, "second_layer": {"material": "InAs", "cell": "four atoms", "unstrained_a_by_Vegards_law_A": 6.086, "mean_strain_in_plane_percent": 0.0, "strain_along_growth_axis_percent": -0.0, "mean_tensile_stress_in_plane_GPa": -0.0, "mean_bond_lengths_A": {"In–As": 2.635}, "band_gap_eV": {"HSE06": 0.407, "HSE06 with spin–orbit coupling": 0.3}, "HSE06_valleys_above_conduction_edge_eV": {"Γ": [-0.0], "L": [1.19, 1.19, 1.19, 1.19], "X": [1.74, 1.74, 1.74], "Δ": [1.8, 1.8, 1.8]}, "r2SCAN_splitting_of_top_two_valence_bands_eV": 0.0, "structure_before_relaxing": {"cell_A": [[4.303, 0.0, 0.0], [0.0, 6.086, 0.0], [0.0, 0.0, 4.303]], "symbols": ["In", "As", "In", "As"], "positions_A": [[0.0, 0.0, 1.076], [0.0, 1.522, 3.228], [2.152, 3.043, 3.228], [2.152, 4.564, 1.076]]}, "structure_after_relaxing": {"cell_A": [[4.303, 0.0, 0.0], [0.0, 6.086, 0.0], [0.0, 0.0, 4.303]], "symbols": ["In", "As", "In", "As"], "positions_A": [[0.0, 0.0, 1.076], [0.0, 1.522, 3.228], [2.152, 3.043, 3.228], [2.152, 4.564, 1.076]]}}, "superlattice_before_relaxing": {"cell_A": [[8.607, 0.0, 0.0], [0.0, 12.172, 0.0], [0.0, 0.0, 34.464]], "symbols": ["Cd", "Se", "Cd", "Se", "Cd", "Se", "Cd", "Se", "Cd", "Se", "Cd", "Se", "Cd", "Se", "Cd", "Se", "Cd", "Se", "Cd", "Se", "Mg", "Se", "Cd", "Se", "Cd", "Se", "Cd", "Se", "Cd", "Se", "Mg", "Se", "Cd", "Se", "Cd", "Se", "Cd", "Se", "Cd", "Se", "Cd", "Se", "Cd", "Se", "Cd", "Se", "Cd", "Se", "Cd", "Se", "Cd", "Se", "Mg", "Se", "Cd", "Se", "Cd", "Se", "Cd", "Se", "Cd", "Se", "Mg", "Se", "In", "As", "In", "As", "In", "As", "In", "As", "In", "As", "In", "As", "In", "As", "In", "As", "In", "As", "In", "As", "In", "As", "In", "As", "In", "As", "In", "As", "In", "As", "In", "As", "In", "As", "In", "As", "In", "As", "In", "As", "In", "As", "In", "As", "In", "As", "In", "As", "In", "As", "In", "As", "In", "As", "In", "As", "In", "As", "In", "As", "In", "As", "In", "As"], "positions_A": [[8.595, 12.156, 1.073], [8.605, 1.505, 3.234], [2.164, 3.029, 3.236], [2.154, 4.566, 1.075], [8.589, 12.143, 5.393], [0.001, 1.514, 7.544], [2.163, 3.032, 7.544], [2.154, 4.571, 5.392], [8.603, 6.105, 1.064], [8.604, 7.621, 3.238], [2.157, 9.145, 3.248], [2.156, 10.647, 1.075], [8.605, 6.102, 5.402], [8.557, 7.663, 7.542], [2.158, 9.129, 7.532], [2.199, 10.693, 5.393], [4.318, 12.17, 1.079], [4.305, 1.463, 3.288], [6.443, 3.027, 3.236], [6.454, 4.554, 1.077], [4.306, 12.166, 5.404], [4.303, 1.475, 7.503], [6.444, 3.03, 7.543], [6.457, 4.561, 5.389], [4.309, 6.101, 1.062], [4.306, 7.609, 3.234], [6.45, 9.16, 3.25], [6.454, 10.604, 1.028], [4.31, 6.1, 5.402], [4.359, 7.654, 7.544], [6.454, 9.148, 7.533], [6.394, 10.654, 5.444], [8.595, 12.156, 9.698], [8.605, 1.505, 11.859], [2.164, 3.029, 11.86], [2.154, 4.566, 9.7], [8.589, 12.143, 14.018], [0.001, 1.514, 16.169], [2.163, 3.032, 16.169], [2.154, 4.571, 14.017], [8.603, 6.105, 9.689], [8.604, 7.621, 11.863], [2.157, 9.145, 11.873], [2.156, 10.647, 9.7], [8.605, 6.102, 14.027], [8.557, 7.663, 16.167], [2.158, 9.129, 16.157], [2.199, 10.693, 14.018], [4.318, 12.17, 9.704], [4.305, 1.463, 11.913], [6.443, 3.027, 11.861], [6.454, 4.554, 9.702], [4.306, 12.166, 14.028], [4.303, 1.475, 16.128], [6.444, 3.03, 16.168], [6.457, 4.561, 14.014], [4.309, 6.101, 9.687], [4.306, 7.609, 11.859], [6.45, 9.16, 11.875], [6.454, 10.604, 9.653], [4.31, 6.1, 14.027], [4.359, 7.654, 16.169], [6.454, 9.148, 16.158], [6.394, 10.654, 14.069], [8.607, 0.0, 18.326], [8.607, 1.522, 20.478], [2.152, 3.043, 20.478], [2.152, 4.564, 18.326], [8.607, 0.0, 22.629], [8.607, 1.522, 24.781], [2.152, 3.043, 24.781], [2.152, 4.564, 22.629], [8.607, 0.0, 26.933], [8.607, 1.522, 29.084], [2.152, 3.043, 29.084], [2.152, 4.564, 26.933], [8.607, 0.0, 31.236], [8.607, 1.522, 33.388], [2.152, 3.043, 33.388], [2.152, 4.564, 31.236], [8.607, 6.086, 18.326], [8.607, 7.608, 20.478], [2.152, 9.129, 20.478], [2.152, 10.65, 18.326], [8.607, 6.086, 22.629], [8.607, 7.608, 24.781], [2.152, 9.129, 24.781], [2.152, 10.65, 22.629], [8.607, 6.086, 26.933], [8.607, 7.608, 29.084], [2.152, 9.129, 29.084], [2.152, 10.65, 26.933], [8.607, 6.086, 31.236], [8.607, 7.608, 33.388], [2.152, 9.129, 33.388], [2.152, 10.65, 31.236], [4.303, 0.0, 18.326], [4.303, 1.522, 20.478], [6.455, 3.043, 20.478], [6.455, 4.564, 18.326], [4.303, 0.0, 22.629], [4.303, 1.522, 24.781], [6.455, 3.043, 24.781], [6.455, 4.564, 22.629], [4.303, 0.0, 26.933], [4.303, 1.522, 29.084], [6.455, 3.043, 29.084], [6.455, 4.564, 26.933], [4.303, 0.0, 31.236], [4.303, 1.522, 33.388], [6.455, 3.043, 33.388], [6.455, 4.564, 31.236], [4.303, 6.086, 18.326], [4.303, 7.608, 20.478], [6.455, 9.129, 20.478], [6.455, 10.65, 18.326], [4.303, 6.086, 22.629], [4.303, 7.608, 24.781], [6.455, 9.129, 24.781], [6.455, 10.65, 22.629], [4.303, 6.086, 26.933], [4.303, 7.608, 29.084], [6.455, 9.129, 29.084], [6.455, 10.65, 26.933], [4.303, 6.086, 31.236], [4.303, 7.608, 33.388], [6.455, 9.129, 33.388], [6.455, 10.65, 31.236]]}, "superlattice_after_relaxing": {"cell_A": [[8.607, 0.0, 0.0], [0.0, 12.172, 0.0], [0.0, 0.0, 34.464]], "symbols": ["Cd", "Se", "Cd", "Se", "Cd", "Se", "Cd", "Se", "Cd", "Se", "Cd", "Se", "Cd", "Se", "Cd", "Se", "Cd", "Se", "Cd", "Se", "Mg", "Se", "Cd", "Se", "Cd", "Se", "Cd", "Se", "Cd", "Se", "Mg", "Se", "Cd", "Se", "Cd", "Se", "Cd", "Se", "Cd", "Se", "Cd", "Se", "Cd", "Se", "Cd", "Se", "Cd", "Se", "Cd", "Se", "Cd", "Se", "Mg", "Se", "Cd", "Se", "Cd", "Se", "Cd", "Se", "Cd", "Se", "Mg", "Se", "In", "As", "In", "As", "In", "As", "In", "As", "In", "As", "In", "As", "In", "As", "In", "As", "In", "As", "In", "As", "In", "As", "In", "As", "In", "As", "In", "As", "In", "As", "In", "As", "In", "As", "In", "As", "In", "As", "In", "As", "In", "As", "In", "As", "In", "As", "In", "As", "In", "As", "In", "As", "In", "As", "In", "As", "In", "As", "In", "As", "In", "As", "In", "As"], "positions_A": [[8.605, 12.17, 0.982], [8.604, 1.402, 3.237], [2.165, 2.92, 3.234], [2.152, 4.484, 1.074], [8.588, 12.049, 5.399], [-0.001, 1.422, 7.554], [2.164, 2.945, 7.536], [2.152, 4.484, 5.38], [8.607, 6.08, 1.002], [8.604, 7.526, 3.235], [2.157, 9.048, 3.22], [2.153, 10.59, 1.049], [8.602, 6.017, 5.407], [8.555, 7.576, 7.554], [2.157, 9.048, 7.525], [2.203, 10.599, 5.371], [4.304, 12.182, 1.011], [4.305, 1.359, 3.309], [6.44, 2.92, 3.218], [6.453, 4.488, 1.065], [4.313, 12.061, 5.41], [4.303, 1.379, 7.504], [6.442, 2.945, 7.532], [6.455, 4.471, 5.369], [4.301, 6.077, 0.986], [4.304, 7.509, 3.224], [6.447, 9.056, 3.25], [6.453, 10.587, 1.068], [4.308, 6.017, 5.405], [4.359, 7.566, 7.556], [6.453, 9.053, 7.541], [6.395, 10.551, 5.449], [8.592, 12.073, 9.721], [8.602, 1.41, 11.896], [2.163, 2.938, 11.87], [2.153, 4.473, 9.705], [8.597, 12.049, 14.061], [-0.0, 1.451, 16.206], [2.17, 3.013, 16.266], [2.153, 4.463, 14.035], [8.602, 6.02, 9.71], [8.604, 7.527, 11.897], [2.156, 9.057, 11.887], [2.153, 10.556, 9.707], [8.608, 5.993, 14.057], [8.572, 7.595, 16.193], [2.158, 9.146, 16.266], [2.207, 10.6, 14.035], [4.316, 12.086, 9.718], [4.307, 1.371, 11.937], [6.443, 2.943, 11.873], [6.452, 4.463, 9.705], [4.31, 12.068, 14.041], [4.305, 1.401, 16.142], [6.438, 3.015, 16.266], [6.455, 4.462, 14.036], [4.306, 6.017, 9.71], [4.304, 7.514, 11.896], [6.448, 9.067, 11.878], [6.452, 10.512, 9.657], [4.304, 5.995, 14.064], [4.343, 7.585, 16.205], [6.453, 9.076, 16.163], [6.395, 10.562, 14.073], [8.578, -0.017, 18.43], [8.605, 1.622, 20.478], [2.153, 3.145, 20.466], [2.155, 4.631, 18.305], [8.608, 0.094, 22.626], [8.608, 1.616, 24.774], [2.153, 3.133, 24.78], [2.153, 4.649, 22.63], [8.607, 0.091, 26.917], [8.607, 1.617, 29.061], [2.153, 3.137, 29.074], [2.153, 4.66, 26.926], [8.607, 0.107, 31.216], [8.606, 1.579, 33.38], [2.152, 3.056, 33.286], [2.152, 4.673, 31.218], [8.602, 6.104, 18.416], [8.604, 7.712, 20.488], [2.152, 9.229, 20.489], [2.152, 10.713, 18.338], [8.609, 6.173, 22.627], [8.608, 7.702, 24.771], [2.153, 9.221, 24.783], [2.152, 10.746, 22.64], [8.607, 6.179, 26.918], [8.607, 7.704, 29.063], [2.152, 9.224, 29.074], [2.153, 10.746, 26.928], [8.607, 6.194, 31.219], [8.607, 7.657, 33.392], [2.151, 9.139, 33.282], [2.151, 10.757, 31.218], [4.335, -0.02, 18.411], [4.308, 1.621, 20.462], [6.457, 3.147, 20.486], [6.453, 4.617, 18.318], [4.305, 0.095, 22.615], [4.305, 1.614, 24.768], [6.455, 3.132, 24.785], [6.456, 4.655, 22.642], [4.305, 0.092, 26.917], [4.304, 1.614, 29.066], [6.455, 3.136, 29.075], [6.456, 4.66, 26.928], [4.304, 0.106, 31.226], [4.304, 1.577, 33.396], [6.454, 3.057, 33.281], [6.455, 4.673, 31.216], [4.31, 6.106, 18.431], [4.309, 7.717, 20.496], [6.458, 9.247, 20.454], [6.459, 10.64, 18.237], [4.304, 6.174, 22.63], [4.304, 7.702, 24.773], [6.456, 9.221, 24.77], [6.457, 10.745, 22.622], [4.304, 6.179, 26.918], [4.304, 7.705, 29.061], [6.456, 9.225, 29.073], [6.456, 10.744, 26.921], [4.304, 6.195, 31.216], [4.302, 7.66, 33.385], [6.456, 9.137, 33.29], [6.456, 10.755, 31.222]]}, "run_times": ["r²SCAN+rVV10 relaxation of a strained layer in VASP, 2 runs (4 to 32 atoms): 54 to 2,696 s each on 16 vCPUs (AMD EPYC, Intel Xeon).", "r²SCAN and HSE06 levels of a strained layer in VASP, 2 runs (4 to 32 atoms): 94 to 1,932 s each on 16 vCPUs (AMD EPYC).", "r²SCAN levels of a strained layer, without and with spin–orbit coupling, in VASP, 2 runs (4 to 32 atoms): 46 to 867 s each on 16 vCPUs (AMD EPYC).", "r²SCAN relaxation of the superlattice in VASP (128 atoms): 2,949 s on 60 vCPUs (Intel Xeon)."]}